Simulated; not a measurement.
{"formula": "MoP2O7", "space_group": "P2_1", "property": "Bader charges", "method": {"name": "r²SCAN+U (U = 2.7 eV on Mo), with Bader's analysis of the density", "program": "our DFT code", "known_error": "In our tests on over 100 crystals, our DFT code's and VASP's mean charges of an element differed by 0.01 e in the median, and by about 0.3 e at most, in perchlorates, where our DFT code's match a calculation with all the electrons."}, "notes": ["Sites are numbered by element in the order of the structure's list, and are given only where an element's atoms differ by 0.05 e or more.", "A Bader charge is not an oxidation state: in a salt it's usually smaller, and in an alloy it also counts how the atoms share the space.", "Our own script averages the atoms' charges, and gives any maximum of the density on a bond between two like atoms of a non-metal or metalloid to those atoms.", "The remaining notes are on the crystal's structure and ground state.", "The gap in r²SCAN+U may be too narrow, but a U on Mo or W can also open a gap in a crystal that is really a metal.", "r²SCAN+U can choose the wrong magnetic order, or give one to a crystal that really has none."], "structure": {"cell": {"a": 4.915, "b": 8.325, "c": 7.037, "beta": 106.54}, "sites": [["Mo", "2a", 0.2193, 0, 0.2286], ["P", "2a", 0.237, 0.7367, 0.6118], ["P", "2a", 0.3846, 0.3108, 0.0025], ["O", "2a", -0.0091, 0.6802, 0.685], ["O", "2a", 0.1466, 0.4336, 0.9622], ["O", "2a", 0.1379, 0.8386, 0.4303], ["O", "2a", 0.2856, 0.1396, 0.0042], ["O", "2a", 0.4243, 0.854, 0.7795], ["O", "2a", 0.4258, 0.5948, 0.5901], ["O", "2a", 0.4336, 0.827, 0.1401]], "relaxed_in": "r²SCAN+U (U = 2.7 eV on Mo)", "starting_structure": "a calculated one from the Alexandria database"}, "values": {"mean_charges_e": {"Mo": 2.55, "P": 3.9, "O": -1.48}, "charges_of_unlike_sites_e": {"O1": -1.47, "O2": -1.45, "O3": -1.49, "O4": -1.48, "O5": -1.59, "O6": -1.44, "O7": -1.43}, "mean_basin_volumes_Å3": {"Mo": 10.6, "P": 2.8, "O": 16.2}}, "ground_state": {"method": "r²SCAN+U", "program": "our DFT code", "energy_above_hull_meV_per_atom": 0, "magnetic_order": "ferromagnetic"}, "notes_on_the_results": {"notes": ["The basins leave out 6% of the cell, where the density is under 0.001 electrons per bohr³."]}, "run_times": {"this_property": ["Our DFT code, r²SCAN+U single point with Bader charges (20 atoms, 160 k-points, spin-polarised): 51 s on 16 vCPUs (AMD EPYC)."]}}